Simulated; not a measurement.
{"formula": "InNbF6", "space_group": "R-3m", "property": "relaxed structure and formation energy", "method": {"name": "r²SCAN", "program": "dft", "known_error": "On oxides and halides in our tests, it missed measured formation enthalpies by 0.07 eV per atom and volumes by 1% on average. Its competing phases and elements may have used any of our builds. Put on one zero, their energies agreed within 0.13 meV per atom in nine of ten, but about one magnetic run in fifty ended in another state."}, "notes": ["A learned potential took the relaxation's first steps, and DFT finished it. No distortion of lower symmetry was looked for, except any that an order of spins or orbitals brings, so the crystal may be unstable against one.", "The hull is built from a list of measured and predicted phases of these elements, in the same method. Most of those were relaxed by a learned potential and then loosely by DFT, which in a few left the potential's cell as it was.", "In our tests the cohesive energies of 22 transition metals missed by 0.4 eV per atom on average, and a compound carries its elements' errors in proportion.", "The formation energy is relative to tetragonal In, bcc Nb and F₂ molecules.", "The gap of a halide in r²SCAN is typically 25 to 35% too narrow, by our tests."], "values": {"formation_energy_eV_per_atom": -2.983, "energy_above_hull_meV_per_atom": 46, "cohesive_energy_eV_per_atom": 4.75, "band_gap_eV": 3.97, "gap_is_direct": false, "least_direct_gap_eV": 4.05, "density_g_per_cm3": 3.86, "volume_Å3_per_atom": 17.3, "magnetic_order": "none", "dimensions_of_bonding": 3, "is_polar": false, "nearest_neighbours_Å": {"Nb–F": 1.9, "In–F": 3.15}, "neighbours": {"In": "12 F at 3.15 Å", "Nb": "6 F at 1.90 Å [NbF₆ octahedron]", "F": "1 Nb at 1.90 Å and 2 In at 3.15 Å"}, "lowest_mixture_of_other_formulas": [{"formula": "NbF5", "space_group": "C2/m", "share_of_atoms": 0.75, "formation_energy_eV_per_atom": -3.339, "structure_is_from": "the Materials Project"}, {"formula": "InF2", "space_group": "C2/c", "share_of_atoms": 0.188, "formation_energy_eV_per_atom": -2.498, "structure_is_from": "Alexandria"}, {"formula": "In", "share_of_atoms": 0.062}], "energy_above_that_mixture_meV_per_atom": -10}, "structure": {"cell": {"a": 5.564, "c": 15.487}, "sites": [["In", "3a", 0, 0, 0], ["Nb", "3b", 0, 0, 0.5], ["F", "18h", 0.1604, 0.8396, 0.4282]], "relaxed_in": "r²SCAN", "before_relaxation": {"source": "a calculated one from the Alexandria database", "space_group": "R-3m", "cell": {"a": 5.694, "c": 15.926}, "sites": [["In", "3a", 0, 0, 0], ["Nb", "3b", 0, 0, 0.5], ["F", "18h", 0.1594, 0.8406, 0.4287]]}}, "notes_on_the_results": {"notes": ["Through its 12 F, In shares edges with 6 In and 6 Nb. Through its 6 F, Nb shares edges with 6 In.", "The crystal lies 46 meV per atom above another structure of this formula, one from our own calculations in space group P2/c. That structure has a formation energy of −3.028 eV per atom and 16.9 Å³ per atom, and is listed with 16 atoms in its primitive cell. On its own mesh of k-points, that structure's gap is 3.0 eV in r²SCAN.", "No moments survive from a start with parallel spins.", "The band gap is indirect, from the zone-boundary point k = (0.5, 0, 0.5) to the zone-boundary point k = (0, 0, 1.5). The least direct gap lies at the zone-boundary point k = (0.5, 0, 0.5). Here k is in the reciprocal axes of the conventional cell."]}, "run_times": {"relaxation_and_ground_state": ["The learned potential PET-MAD, first guess at the structure, which DFT may not use (8 atoms): 11 s on 4 vCPUs (Intel Xeon).", "r²SCAN single point (8 atoms, 4×4×4 k-mesh, spin-polarised): 7 s on 4 vCPUs (AMD EPYC).", "r²SCAN relaxation (8 atoms, 4×4×4 k-mesh, 6 steps): 10 s on 4 vCPUs (AMD EPYC).", "r²SCAN relaxation (8 atoms, 320 k-points, 2 steps): 5 s on 16 vCPUs (Intel Xeon).", "r²SCAN single point with band energies, 2 runs (8 atoms, 4×4×4 k-mesh): 9 s (bands at 41 k-points) and 17 s (bands at 62 k-points) on 4 vCPUs (Intel Xeon).", "Together these used 4.9 vCPU-minutes."]}}